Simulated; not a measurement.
{"formula": "Cu2CdSnSe4", "space_group": "I-42m", "property": "the gap, split-off energies, and Rashba and valley splittings of an insulator", "method": {"name": "a study of the band edges with spin–orbit coupling, starting from the crystal as relaxed in HSE06", "program": "dft", "settings": {"functional": "r2SCAN"}, "run_in": "r²SCAN with spin–orbit coupling", "as_run": ["The DFT code calculated the crystal again in r²SCAN with spin–orbit coupling, self-consistently and with no atom moved."], "in_general": "The DFT code finds the band edges self-consistently with spin–orbit coupling, on the ground state's structure. A Rashba or other linear coefficient is half the slope at which the spins' branches part, from where time reversal joins them. In r²SCAN, split-off energies lie typically 5% under the measurements in Carrier and Wei (arXiv:cond-mat/0403409). One giant Rashba splitting matches Sakano's photoemission (arXiv:1205.3005). The gaps are too narrow. The DFT code gives the levels and spins. Our own scripts take their differences and slopes, and take the crystal field out of a split-off energy by Hopfield's model."}, "notes": ["The DFT code calculated the crystal again in r²SCAN with spin–orbit coupling, self-consistently and with no atom moved."], "structure": {"cell": {"a": 5.879, "c": 11.499}, "sites": [["Cu", "4d", 0, 0.5, 0.25], ["Cd", "2a", 0, 0, 0], ["Sn", "2b", 0, 0, 0.5], ["Se", "8i", 0.2423, 0.2423, 0.3626]], "relaxed_in": "HSE06", "starting_structure": "a measured one from the Crystallography Open Database"}, "values": {"band_gap_with_spin–orbit_coupling_in_r²SCAN_in_eV": 0, "split-off_energy_of_the_valence_edge_in_r²SCAN_in_eV": null, "spin_splitting_at_the_valence_edge_in_r²SCAN_in_meV": null, "linear_coefficient_of_the_valence_edge's_spin_splitting_in_r²SCAN_in_eV_Å": null, "share_of_Rashba's_pattern_in_the_valence_edge's_spins_in_r²SCAN_in_%": null, "share_of_the_valence_edge's_spins_on_one_axis_in_r²SCAN_in_%": null, "overall_share_of_the_valence_edge's_spins_on_one_axis_in_r²SCAN_in_%": null, "split-off_energy_of_the_conduction_edge_in_r²SCAN_in_eV": null, "spin_splitting_at_the_conduction_edge_in_r²SCAN_in_meV": null, "linear_coefficient_of_the_conduction_edge's_spin_splitting_in_r²SCAN_in_eV_Å": null, "share_of_Rashba's_pattern_in_the_conduction_edge's_spins_in_r²SCAN_in_%": null, "share_of_the_conduction_edge's_spins_on_one_axis_in_r²SCAN_in_%": null, "overall_share_of_the_conduction_edge's_spins_on_one_axis_in_r²SCAN_in_%": null, "valley_splitting_of_the_valence_edge_in_r²SCAN_in_meV": null}, "notes_on_the_results": {"notes": ["Band gap with the coupling: none, or under 0.05 eV, against none without it. So the crystal has no band edges to tell of in this functional."]}, "run_times": {"this_calculation": ["r²SCAN+SOC single point with band energies (8 atoms, 147 k-points, with a search for the band edges over many further k-points): 76 s on 16 vCPUs (Intel Xeon)."]}}